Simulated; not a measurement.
{"conductor": "MoP (WC type)", "boundary": "(31-43) twin boundary", "disorientation_deg": 77, "series": ["The resistance of grain boundaries in MoP (WC type): twins by 180° about the boundary's normal", "The resistance of the (31-43) twin boundary in WC type conductors"], "method": "Landauer transmission at zero bias between two semi-infinite perfect crystals, from plane-wave PAW DFT in our DFT code, in r²SCAN, PBEsol and LAK (the meta-GGA of Lebeda, Aschebrock and Kümmel), all on one structure. The junction's potential comes from a slab of 154 atoms, with about 15 Å or more of each crystal, k-points that span 57 Å or more, Fermi–Dirac occupations at 300 K and no search for lower electronic states. Each crystal's potential comes from a bulk run of its own. The plane waves fade out smoothly around 450 eV in r²SCAN, 300 eV in PBEsol and 570 eV in LAK. The conductance per area, G, is averaged over the electrons' energies at 300 K, with the atoms at rest, and is summed over 413 inequivalent k-points in r²SCAN, which the program refined. With G₁ and G₂ the perfect crystals' ballistic conductances, the specific resistance is 1/G − (1/G₁ + 1/G₂)/2, a formula that takes the arriving electrons' directions to be randomised. 1 fΩ m² is 10⁻¹⁵ Ω m². In r²SCAN, PBEsol and LAK we left out the program's second self-consistent run, at 300 K and on refined k-points.", "structure_found_by": "The clean boundary is flat, ordered and at 0 K. 454 trials on interatomic potentials, ranked by the learned potential PET-MAD, proposed its forms, at the crystal's own composition. r²SCAN relaxed the best in a periodic bicrystal, whose boundaries are about 12 Å apart, and this is the lowest that ended soundly, or the simplest that ties with it. It was then set between two perfect crystals at r²SCAN's lattice, which were held at the offset of that bicrystal's grains, and r²SCAN relaxed the 18 Å between them again, in a slab with about 7 Å or more of each.", "tests": "On 15 ordered grain boundaries in 11 conductors, 25 Å of each crystal in the slab changed the resistance by at most 0.5%. Relaxing a region about 10 Å thicker around each of those boundaries changed its resistance by at most 2%. As a second code, SIESTA with TBtrans repeated 200 of our smaller ordered boundaries in PBEsol, on the same structures and by the same formula. Of those, 95 had a guest, and 183 were drawn at random. It gave no result on 2 more. Our DFT code's whole resistance differed from SIESTA's by a median 1.3%, and by at most 20%.", "lab_check": "We found no usable measurement of the resistance of a boundary or fault in such a compound. On elemental metals' clean boundaries this method missed its lab check, as in earlier studies, since real polycrystals resisted up to several times as much.", "results": {"r²SCAN": {"specific_resistance_fOhm_m2": 1.93, "conductance_per_fOhm_m2": 0.2924, "perfect_crystal's_ballistic_conductance_per_fOhm_m2": 0.67, "percent_of_channels_reflected": 56.4, "program's_estimate_of_the_k_sum's_error_in_the_conductance_percent": 0.7}, "PBEsol": {"specific_resistance_fOhm_m2": 1.84, "conductance_per_fOhm_m2": 0.3034, "perfect_crystal's_ballistic_conductance_per_fOhm_m2": 0.687, "percent_of_channels_reflected": 55.9, "program's_estimate_of_the_k_sum's_error_in_the_conductance_percent": 0.7}, "LAK": {"specific_resistance_fOhm_m2": 2.02, "conductance_per_fOhm_m2": 0.2819, "perfect_crystal's_ballistic_conductance_per_fOhm_m2": 0.655, "percent_of_channels_reflected": 57.0, "program's_estimate_of_the_k_sum's_error_in_the_conductance_percent": 0.7}}, "range_across_methods_as_percent_of_their_mean": 9.4, "resistivity_that_one_such_boundary_across_a_line_every_10_nm_would_add_uOhm_cm": {"r²SCAN": 19.3, "PBEsol": 18.4, "LAK": 20.2}, "copper_calculated_likewise": {"boundary": "Σ5 (210)[001] symmetric tilt boundary", "specific_resistance_fOhm_m2": {"r²SCAN": 0.142, "PBEsol": 0.14, "LAK": 0.146}, "this_boundary's_over_that": {"r²SCAN": 14, "PBEsol": 13, "LAK": 14}}, "the_boundary": {"about": "In r²SCAN, for the clean boundary in the periodic bicrystal. A bond joins unlike atoms within 3.07 Å. An atom is disturbed if its neighbours lie, as a root mean square, over a tenth of the shortest bond from their places in either grain.", "lattice_constants_A": [3.235, 3.235, 3.181], "energy_J_m2": 1.794, "excess_volume_A3_per_A2": 0.25, "repeat's_area_A2": 46.0, "the_boundary's_plane_is": "no mirror or glide plane", "disturbed_atoms_per_nm2": 34.8, "net_bonds_missing_per_nm2": 10.9, "shortest_distances_A": {"bicrystal": {"Mo–Mo": 2.84, "Mo–P": 2.35, "P–P": 2.2}, "bulk": {"Mo–Mo": 3.18, "Mo–P": 2.45, "P–P": 3.18}}}, "its_electrons": {"method": "r²SCAN", "percent_reflected_at_0.15_eV_below_the_Fermi_level_at_it_and_0.15_eV_above": [58, 56, 54], "least_and_most_Bader_charge_e": {"between_the_crystals": {"Mo": [0.64, 0.86], "P": [-0.89, -0.53]}, "in_the_lower_crystal": {"Mo": 0.81, "P": -0.81}}}, "structure": {"repeat_in_the_plane_A": [[4.5373, 0.0, 0.0], [-1.2297, 10.1395, 0.0]], "lower_crystal": {"fills_the_heights_below_A": 2.679, "vectors_A": [[4.5373, 0.0, 0.0], [-1.2297, 10.1395, 0.0], [-1.1534, 2.957, 0.6268]], "atoms_A": [["Mo", 2.243, 6.256, 6.074], ["P", 1.128, 7.17, 8.059]]}, "atoms_between_A": [["Mo", 2.245, 1.612, 2.942], ["P", 3.356, 3.796, 3.044], ["Mo", 1.087, 4.573, 3.568], ["P", 2.203, 6.754, 3.667], ["Mo", -0.066, 7.527, 4.195], ["P", 1.055, 9.707, 4.297], ["Mo", 0.016, 0.338, 4.82], ["P", 1.125, 2.53, 4.921], ["Mo", 3.395, 3.308, 5.449], ["P", -0.032, 5.484, 5.558], ["Mo", 2.238, 6.256, 6.072], ["P", 3.366, 8.426, 6.195], ["Mo", 1.096, 9.197, 6.698], ["P", 3.441, 1.259, 6.794], ["Mo", 1.172, 2.042, 7.313], ["P", 2.277, 4.231, 7.438], ["Mo", 0.003, 5.011, 7.967], ["P", 1.151, 7.161, 8.073], ["Mo", 3.413, 7.925, 8.606], ["P", 1.211, -0.006, 8.645], ["Mo", 3.47, 0.772, 9.175], ["P", 0.048, 2.957, 9.287], ["Mo", 2.325, 3.692, 9.827], ["P", 3.444, 5.879, 10.035], ["Mo", 1.146, 6.691, 10.508], ["P", 2.267, 8.869, 10.551], ["Mo", -0.038, 9.656, 11.005], ["P", 2.299, 1.644, 11.188], ["Mo", 0.054, 2.345, 11.62], ["P", 0.976, 4.575, 11.735], ["P", 0.972, 8.054, 12.654], ["Mo", 3.426, 0.0, 12.728], ["Mo", 3.255, 7.358, 13.139], ["P", 2.394, 5.096, 13.329], ["P", 3.41, 2.135, 13.906], ["Mo", 0.0, 4.246, 13.947], ["Mo", 1.135, 1.365, 14.489], ["P", 3.334, 9.307, 14.607], ["Mo", 1.053, 8.528, 15.088], ["P", -0.091, 6.37, 15.162], ["Mo", 2.207, 5.564, 15.72], ["P", 1.112, 3.344, 15.869], ["Mo", 3.378, 2.595, 16.38], ["P", 2.26, 0.432, 16.459], ["Mo", 3.29, 9.796, 16.987], ["P", 2.166, 7.606, 17.08], ["Mo", -0.099, 6.839, 17.605], ["P", 3.336, 4.654, 17.709], ["Mo", 1.071, 3.884, 18.244], ["P", -0.05, 1.704, 18.35], ["Mo", 2.218, 0.922, 18.865], ["P", -0.128, 8.878, 18.966], ["Mo", 2.14, 8.109, 19.487], ["P", 1.022, 5.93, 19.591], ["Mo", 3.295, 5.154, 20.117], ["P", 2.18, 2.969, 20.226], ["Mo", -0.092, 2.192, 20.748], ["P", 3.332, 0.01, 20.85]], "upper_crystal": {"fills_the_heights_above_A": 21.109, "vectors_A": [[-4.5373, 0.0, 0.0], [1.2297, -10.1395, 0.0], [1.1534, -2.957, 0.6268]], "atoms_A": [["Mo", 1.064, 3.883, 18.237], ["P", 2.18, 2.969, 20.221]]}}, "run_times": ["r²SCAN relaxation between two leads, in our DFT code (102 atoms): 270 s on 32 vCPUs (Intel Xeon).", "r²SCAN transmission in our DFT code (154 atoms): 3,155 s on 32 vCPUs (Intel Xeon).", "PBEsol transmission in our DFT code (154 atoms): 1,929 s on 32 vCPUs (Intel Xeon).", "LAK transmission in our DFT code (154 atoms): 7,201 s on 32 vCPUs (Intel Xeon)."]}